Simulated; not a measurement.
{"step": "HI* + Cl* → HCl* + I*", "covered_by": "Cl*, 8 in the cell, or 7.9 a nm²", "face": "Ru(0001)", "about": "Part of a network of reactions for the thermal atomic layer deposition of Ru on itself. The slab was cut from the crystal at rev-vdW-DF2's lattice (a = 2.711, c = 4.276 Å), and is 6.4 Å thick, with its lowest 50% of atoms held. In rev-vdW-DF2's tests of this slab with Cl, CO and an adatom, a finer k-mesh than the energies' moved an energy of adsorption by up to 0.01 eV (0.5%), a wider cell (where the site was the same) by 0.01 eV (0.6%), and more held layers by 0.07 eV (3.3%), where the percentages are of those energies' mean size.", "method": "Plane-wave PAW DFT in our DFT code. rev-vdW-DF2 made the structures and vibrations, from starts that learned potentials proposed, and r²SCAN+rVV10, optB88-vdW and RPBE are single points on those structures. optB88-vdW is close kin to rev-vdW-DF2, so their agreement shows little. RPBE has no dispersion, so it binds large fragments too weakly, to the slab and to each other. A star marks what is adsorbed. Energies are electronic, with no zero-point energy unless they say so. PET-MAD ran with D3 dispersion. The slab is Ru64, with its lowest 32 atoms held, in a cell of 1.02 nm² by 25 Å, with a dipole correction. Its k-mesh is 2×2 shifted for structures and 3×3 shifted for energies, which are extrapolated from a Gaussian smearing of 0.2 eV. Each energy had a search for lower electronic states. rev-vdW-DF2's also tested for a magnet, and the other methods have spin only where it found one. In a bond or a structure the slab's atoms are marked (s) and the layer's (l), and z is from the slab's highest atom under the layer alone. Atoms count as bonded within 1.22 times the sum of their covalent radii plus 0.1 Å, and hollows of different stacking aren't told apart. Wavenumbers are with the slab held still, so by the reduced mass the stretch of a bond to one of its atoms is too low, by up to about half where that atom is much the lighter. The layer is held still too, so the stretch of a heavy atom's bond to one of its light atoms can be several times too low. The layer's copies are spectators, and whatever the equation names is added to them. Every structure has that same count, which stay whole on the slab but are arranged anew, and its energy is taken against the layer alone, as its own search arranged it, which needn't be the lowest way. What is added can squeeze the spectators into the rest of a small cell, which can cost more than on a wide face at this coverage. Only a metal atom that is added, bare or in a complex, may bond to spectators, and not if one of its ligands is their like. Any other bond to one counts as another species, and so as another step. Whether such a layer would form, or last at a process's temperature, isn't tested here. Each reactant and product is at its lowest found, in a cell of its own with the whole layer.", "the_layer_alone_in_rev-vdW-DF2": {"copies_by_their_bonds": {"Cl to 3 Ru": 8}}, "search": "The learned potential PET-MAD began 18 scans and 40 guesses with the bonds half made, tried tops in 80 further arrangements of the spectators, and refined the lowest. DFT tried 4 of its lowest paths, and a lower one may exist. Moves between sites, of the spectators too, are taken to be faster than the step.", "known_errors": ["Against 15 barriers of small molecules on Ru, Rh, Ir and NiAl, derived from measurements (three are those of functionals that match molecular beams, one of them RPBE), the mean absolute error was 0.41 eV (46% of the mean size) in rev-vdW-DF2, 0.50 (55%) in r²SCAN+rVV10, 0.35 (39%) in optB88-vdW and 0.16 (18%) in RPBE. On average rev-vdW-DF2 put the 7 from the gas 0.56 eV (77%) too low, the 5 splittings on the surface 0.29 eV (31%) too low and the 3 recombinations 0.28 eV (22%) too high. In rev-vdW-DF2, 29 differences between them of over 0.2 eV (0.87 on average) were 58% off, and 86% had the right sign. So rev-vdW-DF2 missed our pass mark (0.2 eV and 25%, with differences under 50% off and 85% right in sign). RPBE met it. Trends between faces are barely tested. No measured case had a halogen, a precursor or a large ligand, or was on Mo or a silicide.", "That check is of clean faces. Among spectators only two values were checked, water's binding among O on Ru and CO's barrier to burning among O on Rh (with 0.44 of a layer, against the measured 0.5), and the mean absolute error was 0.18 eV (20% of the mean size) in rev-vdW-DF2, 0.33 (37%) in r²SCAN+rVV10, 0.18 (21%) in optB88-vdW and 0.27 (30%) in RPBE. These are too few for a pass.", "A lower arrangement may exist. A fragment that is no step's reactant has seldom had such a start.", "Of 161 random states and tops on covered faces, a search twice as long from another seed found one lower by over 0.1 eV for 29 (18%), by 1.12 eV at most, and only a higher one for 25. It found one for 1 of the 2 that had none.", "In 14 random cases with no spin in the narrower cells, VASP's r²SCAN+rVV10 gave the saddles' heights over their two ends within 0.008 eV of this program's on average (1.0% of their mean size), and 0.04 eV at worst."], "outcome": "The top is a saddle that was converged on DFT's forces, with a negative curvature along its mode. DFT relaxations from its two sides gave the structures before and after it. Those could stop at 0.05 eV/Å, so either may be a shelf and no true minimum.", "top_above_the_reactants_eV": {"covered": {"rev-vdW-DF2": 0.8, "r²SCAN+rVV10": 0.84, "optB88-vdW": 0.99, "RPBE": 1.73, "range": "0.93 eV, 85% of their mean size (0.19 eV without RPBE)"}, "clean": {"rev-vdW-DF2": 0.04, "r²SCAN+rVV10": 0.0, "optB88-vdW": 0.08, "RPBE": 0.16}}, "top_above_the_products_eV": {"covered": {"rev-vdW-DF2": 1.26, "r²SCAN+rVV10": 1.31, "optB88-vdW": 1.42, "RPBE": 2.07, "range": "0.81 eV, 53% of their mean size (0.16 eV without RPBE)"}, "clean": {"rev-vdW-DF2": 0.45, "r²SCAN+rVV10": 0.46, "optB88-vdW": 0.48, "RPBE": 0.61}}, "reaction_energy_eV": {"covered": {"rev-vdW-DF2": -0.46, "r²SCAN+rVV10": -0.47, "optB88-vdW": -0.43, "RPBE": -0.34, "range": "0.13 eV, 31% of their mean size (0.04 eV without RPBE)", "signs": "agree"}, "clean": {"rev-vdW-DF2": -0.41, "r²SCAN+rVV10": -0.46, "optB88-vdW": -0.4, "RPBE": -0.45}}, "rise_of_the_top_from_the_clean_face_eV": {"rev-vdW-DF2": 2.79, "r²SCAN+rVV10": 3.12, "optB88-vdW": 2.76, "RPBE": 3.37, "range": "0.61 eV, 20% of their mean size (0.36 eV without RPBE)", "signs": "agree"}, "rates": {"about": "By transition-state theory, at kT/h over the highest in free energy of the top and the two sides, with no tunnelling, diffusion or count of equivalent paths. Where two fragments meet, a constant is per site, and is to be multiplied by both coverages. The adsorbate's atoms vibrate harmonically on a rigid slab, with imaginary modes and those under 50 cm⁻¹ raised to that, which understates the entropy of what is loosely bound. They leave out the layer's own vibrations and the entropy of its arrangements.", "°C": [200, 300, 400], "forward": {"rev-vdW-DF2_zero_point_change_to_the_top_eV": -0.03, "rev-vdW-DF2_prefactor_over_the_top_at_300_°C_per_s": "2.2e+11", "log10_rate_constant_per_s": {"rev-vdW-DF2": [3.2, 4.6, 5.6], "r²SCAN+rVV10": [2.8, 4.3, 5.3], "optB88-vdW": [1.1, 2.9, 4.1], "RPBE": [-6.7, -3.6, -1.4], "range": [9.9, 8.2, 7.0], "range_without_RPBE": [2.1, 1.7, 1.5]}}, "backward": {"rev-vdW-DF2_zero_point_change_to_the_top_eV": -0.06, "rev-vdW-DF2_prefactor_over_the_top_at_300_°C_per_s": "1.1e+11", "log10_rate_constant_per_s": {"rev-vdW-DF2": [-1.6, 0.5, 2.1], "r²SCAN+rVV10": [-2.1, 0.1, 1.7], "optB88-vdW": [-3.4, -0.9, 0.8], "RPBE": [-10.3, -6.6, -4.0], "range": [8.7, 7.1, 6.1], "range_without_RPBE": [1.8, 1.4, 1.3]}}}, "in_rev-vdW-DF2": {"apart": {"HI*": "it lies clear of the slab", "Cl*": "Cl to 3 Ru", "HCl*": "it lies clear of the slab", "I*": "I to 2 Ru"}, "along_the_path": {"before": {"eV_against_the_top_on_the_structures_mesh": -0.05, "parting_I1–H2_Å": 1.65, "forming_H2–Cl3_Å": 2.42, "bonded": "I to 1 Ru; Cl to 3 Ru"}, "top": {"eV_against_the_top_on_the_structures_mesh": 0.0, "parting_I1–H2_Å": 1.81, "forming_H2–Cl3_Å": 1.68, "bonded": "I to 1 Ru; Cl to 3 Ru"}, "after": {"eV_against_the_top_on_the_structures_mesh": -0.92, "parting_I1–H2_Å": 5.12, "forming_H2–Cl3_Å": 1.31, "bonded": "I to 2 Ru"}}, "at_the_top": {"bonds_to_the_slab_Å": {"I1–Ru(s)": [2.77], "Cl3–Ru(s)": [2.6, 2.72, 2.79]}, "own_bonds_Å": {"I1–H2": 1.81, "H2–Cl3": 1.68}, "bader_charge_e": -0.23, "bader_charges_e": {"I1": -0.01, "H2": 0.18, "Cl3": -0.4}, "work_function_eV": {"the_layer_alone": 5.5, "with_it": 5.48}, "wavenumbers_cm-1": "136i 61 90 92 143 215 510 609 927", "to_the_nearest_spectators_Å": ["Cl3–Cl(l) 3.09", "Cl3–Cl(l) 3.21", "Cl3–Cl(l) 3.23"], "structure_Å": "I1 0.00 0.00 2.76; H2 -1.64 -0.78 2.76; Cl3 -3.06 -1.47 2.19; Ru(s) -0.34 0.00 0.01; Ru(s) -1.73 -2.33 -0.02; Ru(s) -3.09 -0.04 0.02; Ru(s) -4.47 -2.34 -0.05; Cl(l) -3.11 1.61 1.90; Cl(l) -5.87 -2.99 1.87; Cl(l) -3.08 -4.70 2.32"}}, "notes": ["HI* is bound differently on the clean face (I to 1 Ru), so the two faces' values are of unlike states.", "HCl* is bound differently on the clean face (Cl to 1 Ru), so the two faces' values are of unlike states."], "doubts": ["Some of these results are doubtful; see the notes after them."], "notes_on_the_results": {"doubts": ["In rev-vdW-DF2 1 of 4 starts of HI* didn't stay as they were. The lowest of those bonded to a spectator, or changed or pushed off one, 0.12 eV above the given state.", "In rev-vdW-DF2 2 of 3 starts of HI* on the clean face didn't stay as they were. The lowest of those became H* + I*, 2.30 eV below the given state, which may be short-lived.", "In rev-vdW-DF2 2 of 5 starts of HCl* on the clean face didn't stay as they were. The lowest of those became Cl* + H*, 1.99 eV below the given state, which may be short-lived."]}, "run_times": ["a search for a fragment's layers with the learned potential PET-MAD (77 atoms): 969 s on 16 vCPUs (AMD EPYC).", "anneals by molecular dynamics, and relaxations with a learned potential, and not DFT (72 atoms): 105 s on one shared H100.", "relaxations with a learned potential, and not DFT (72 atoms): 1 s on one shared H100.", "rev-vdW-DF2 relaxation of a slab in our DFT code, 4 runs (72 atoms): 48 to 94 s each on 16 vCPUs (AMD EPYC).", "rev-vdW-DF2 single point on a slab in our DFT code, with a search for lower electronic states, 4 runs (72 to 75 atoms): 100 to 424 s each on 16 vCPUs (AMD EPYC, Intel Xeon).", "a search for a fragment's poses with the learned potential PET-MAD (66 atoms): 152 s on 16 vCPUs (AMD EPYC).", "a search for a step's saddles with the learned potential PET-MAD, 2 runs (67 to 75 atoms): 1,155 to 3,479 s each on 16 vCPUs (AMD EPYC, Intel Xeon).", "a search for a fragment's poses among spectators with the learned potential PET-MAD (74 atoms): 220 s on 16 vCPUs (Intel Xeon).", "rev-vdW-DF2 search for a saddle and its ends in our DFT code, with the learned potential PET-MAD choosing the steps (75 atoms): 1,325 s on 16 vCPUs (AMD EPYC).", "r²SCAN+rVV10 single point on a slab in our DFT code, with a search for lower electronic states, 2 runs (72 to 75 atoms): 197 to 520 s each on 16 vCPUs (Intel Xeon).", "optB88-vdW single point on a slab in our DFT code, with a search for lower electronic states, 2 runs (72 to 75 atoms): 49 to 58 s each on 16 vCPUs (AMD EPYC).", "RPBE single point on a slab in our DFT code, with a search for lower electronic states, 2 runs (72 to 75 atoms): 60 to 101 s each on 16 vCPUs (Intel Xeon).", "rev-vdW-DF2 force constants of an adsorbate by finite differences in our DFT code (75 atoms): 233 s on 16 vCPUs (AMD EPYC)."]}